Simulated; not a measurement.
{"formula": "ZnRhF5", "space_group": "C2/c", "property": "dielectric response", "method": {"name": "r²SCAN perturbation theory, at 0 K", "program": "dft", "known_error": "In our tests against measurements, in r²SCAN, electronic permittivities under 5, in transition metals' compounds, were typically 10% off (4 crystals), and static ones under 20 were 4% off (85, mostly measured at room temperature)."}, "notes": ["In our tests on crystals that have gaps under 1.5 eV and no Pb or Bi, the electronic permittivity was up to 40% off.", "The indices and the reflectance, at normal incidence, hold well below the gap and above the vibrations, and the polarisability is by Clausius and Mossotti's relation. A single permittivity is a mean over directions, and the single index and the reflectance follow from the mean electronic permittivity. The principal indices are listed lowest first, and the birefringence is their spread.", "Tensors have x along a and y in the plane of a and b, and a Born tensor is that of the atom at its site's listed position, with a row for each direction of the field. An element's sites are numbered in the structure's order.", "The listed frequencies are harmonic, at Γ and transverse, with each degenerate set given once. Stability away from Γ wasn't calculated.", "The remaining notes are on the crystal's structure and ground state.", "In our tests on compounds of Rh, Ir, Pd, Pt or Au with oxygen or a halogen, the gap in r²SCAN was typically 30 to 50% narrower than HSE06's, which may itself be too wide."], "caution": "Some of these results are doubtful; see the notes after them.", "values": {"static_permittivity": 8.47, "electronic_permittivity": 3.21, "ionic_permittivity": 5.25, "refractive_index": 1.79, "principal_refractive_indices": [1.753, 1.767, 1.857], "birefringence": 0.104, "reflectance_below_the_gap": 0.081, "electronic_polarisability_Å3_per_formula_unit": 8.91, "static_permittivity_tensor": [[6.89, 0, -3.21], [0, 7.84, 0], [-3.21, 0, 10.7]], "electronic_permittivity_tensor": [[3.14, 0, -0.08], [0, 3.07, 0], [-0.08, 0, 3.43]], "born_charges_e": [{"site": "Zn", "mean": 2.58, "tensor": [[2.68, 0, 0.14], [0, 2.68, 0], [0.25, 0, 2.37]]}, {"site": "Rh", "mean": 2.81, "tensor": [[2.8, -0.58, 0.34], [-0.1, 2.86, 0.25], [0.23, 0.5, 2.77]]}, {"site": "F1", "mean": -1.01, "tensor": [[-0.61, 0, 0.67], [0, -0.63, 0], [0.66, 0, -1.78]]}, {"site": "F2", "mean": -1.1, "tensor": [[-0.57, 0.27, 0.15], [0.17, -1.91, -0.21], [0.15, -0.25, -0.83]]}, {"site": "F3", "mean": -1.09, "tensor": [[-1.87, 0.18, -0.73], [0.09, -0.54, 0.07], [-0.72, 0.1, -0.85]]}], "infrared_active_frequencies_cm-1": [59, 133, 138, 160, 165, 180, 198, 209, 236, 247, 262, 290, 315, 317, 343, 449, 501, 516, 574, 578, 594], "permittivity_that_each_adds": [2.3, 0.39, 0.34, 0.65, 0.01, 0.12, 0.06, 0.05, 0.18, 0.02, 0.06, 0.01, 0.15, 0.0, 0.01, 0.0, 0.07, 0.24, 0.34, 0.2, 0.06], "other_optical_frequencies_cm-1": [32, 68, 100, 118, 124, 131, 191, 201, 215, 243, 265, 280, 349, 541, 547, 599, 610, 621], "highest_polar_longitudinal_frequency_cm-1": 676}, "structure": {"cell": {"a": 8.333, "b": 6.293, "c": 7.351, "beta": 114.21}, "sites": [["Zn", "4e", 0, 0.4811, 0.25], ["Rh", "4a", 0, 0, 0], ["F", "4e", 0, 0.1179, 0.25], ["F", "8f", -0.035, 0.3059, 0.5337], ["F", "8f", 0.2482, 0.5662, 0.8546]], "relaxed_in": "r²SCAN", "starting_structure": "a calculated one from the Alexandria database"}, "ground_state": {"method": "r²SCAN", "program": "dft", "energy_above_hull_meV_per_atom": 71, "magnetic_order": "none"}, "notes_on_the_results": {"notes": ["The least direct gap is only 1.37 eV in r²SCAN, whose gaps are usually too narrow, so the electronic permittivity and the figures that grow with it may be too large. In our tests r²SCAN's ε∞ was 7% above measurement in GaAs, but 29% in Cu₂O, whose band edge has d states.", "Of the 5.25 that the ions add to the mean permittivity, 2.30 comes from the vibration at 59 cm⁻¹ (kinetic energy 39% Zn, 37% F and 24% Rh) and 0.65 from that at 160 cm⁻¹ (56% F, 32% Zn and 12% Rh). The polar vibrations' mean frequency, weighted by what each adds and taken over inverse squares, is 84 cm⁻¹.", "The lowest optical vibration's kinetic energy is 97% F, and the highest one's 95% F.", "The structure's symmetry forbids piezoelectricity.", "The remaining notes are on the crystal's structure and ground state.", "The crystal's relaxation moved far from the starting structure."]}, "run_times": {"this_property": ["r²SCAN DFPT Γ-point phonons, permittivity and Born charges with their ground state (14 atoms, 147 k-points, further k-points of its own for the field's response): 86 s on 16 vCPUs (Intel Xeon)."]}}